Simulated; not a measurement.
{"formula": "GaH2(BH4)", "space_group": "C2/c", "property": "electronic permittivity and Born charges", "method": {"name": "HSE06 perturbation theory, with the ions held, on the structure from r²SCAN+rVV10", "program": "dft", "known_error": "In our tests of HSE06 on 19 crystals without moments, the electronic permittivity was typically 2% from the measured one, and at worst 35% too low."}, "notes": ["The indices and the reflectance, at normal incidence, hold well below the gap and above the vibrations, and the polarisability is by Clausius and Mossotti's relation. A single permittivity is a mean over directions, and the single index and the reflectance follow from the mean electronic permittivity. The principal indices are listed lowest first, and the birefringence is their spread.", "Tensors have x along a and y in the plane of a and b, and a Born tensor is that of the atom at its site's listed position, with a row for each direction of the field. An element's sites are numbered in the structure's order.", "The structure's stability wasn't tested in HSE06.", "The remaining notes are on the crystal's structure and ground state.", "The gap in r²SCAN+rVV10 is typically 20 to 30% too narrow, by our tests."], "values": {"electronic_permittivity": 2.88, "refractive_index": 1.7, "principal_refractive_indices": [1.654, 1.654, 1.781], "birefringence": 0.127, "reflectance_below_the_gap": 0.067, "electronic_polarisability_Å3_per_formula_unit": 7.18, "electronic_permittivity_tensor": [[2.96, 0, 0.22], [0, 2.74, 0], [0.22, 0, 2.95]], "born_charges_e": [{"site": "Ga1", "mean": 1.98, "tensor": [[1.42, 0, 0.55], [0, 1.63, 0], [0.45, 0, 2.9]]}, {"site": "Ga2", "mean": 2.06, "tensor": [[2.54, 0.44, 0.37], [0.33, 1.79, 0.51], [0.41, 0.67, 1.84]]}, {"site": "B1", "mean": 0.15, "tensor": [[0.17, 0, 0.5], [0, 0.11, 0], [0.14, 0, 0.17]]}, {"site": "B2", "mean": 0.17, "tensor": [[0.24, 0.01, 0.1], [-0.21, -0.03, -0.08], [0.27, 0.21, 0.3]]}, {"site": "H1", "mean": -0.26, "tensor": [[-0.51, 0.11, 0.03], [0, -0.14, -0.06], [-0.09, -0.08, -0.13]]}, {"site": "H2", "mean": -0.4, "tensor": [[-0.14, 0.05, -0.26], [0.1, -0.2, 0.22], [-0.23, 0.01, -0.85]]}, {"site": "H3", "mean": -0.42, "tensor": [[-0.43, 0.02, -0.05], [-0.05, -0.38, -0.01], [-0.02, -0.02, -0.46]]}, {"site": "H4", "mean": -0.39, "tensor": [[-0.77, -0.27, -0.33], [-0.09, -0.21, -0.16], [-0.18, -0.16, -0.2]]}, {"site": "H5", "mean": -0.26, "tensor": [[-0.23, 0.07, -0.06], [-0.02, -0.17, 0.19], [0.05, 0.17, -0.38]]}, {"site": "H6", "mean": -0.44, "tensor": [[-0.44, -0.05, 0.02], [0, -0.43, -0.03], [-0.03, -0.02, -0.46]]}, {"site": "H7", "mean": -0.29, "tensor": [[-0.1, 0.1, -0.11], [0.06, -0.4, 0.02], [-0.12, 0.16, -0.35]]}, {"site": "H8", "mean": -0.43, "tensor": [[-0.46, -0.01, -0.05], [-0.04, -0.41, 0.04], [-0.01, -0.05, -0.41]]}, {"site": "H9", "mean": -0.4, "tensor": [[-0.49, 0.21, -0.19], [0.33, -0.29, 0.27], [-0.35, 0.31, -0.43]]}]}, "structure": {"cell": {"a": 13.417, "b": 8.726, "c": 9.787, "beta": 125.21}, "sites": [["Ga", "4e", 0, 0.189, 0.25], ["Ga", "8f", 0.1909, 0.384, 0.7859], ["B", "4e", 0, 0.6695, 0.25], ["B", "8f", 0.1524, 0.0667, 0.513], ["H", "8f", 0.0141, 0.2524, 0.6602], ["H", "8f", 0.0762, 0.0121, 0.3715], ["H", "8f", 0.0806, 0.2523, 0.1992], ["H", "8f", 0.0838, 0.4204, 0.8467], ["H", "8f", 0.1273, 0.0136, 0.6034], ["H", "8f", 0.1418, 0.477, 0.6268], ["H", "8f", 0.1596, 0.2048, 0.5223], ["H", "8f", 0.2401, 0.2636, 0.1288], ["H", "8f", 0.2494, 0.0243, 0.536]], "relaxed_in": "r²SCAN+rVV10", "starting_structure": "a calculated one from the Materials Project"}, "ground_state": {"method": "r²SCAN+rVV10", "program": "dft", "energy_above_hull_meV_per_atom": 63, "magnetic_order": "none"}, "run_times": {"this_property": ["HSE06 single point (48 atoms, 9 k-points): 21 s on 16 vCPUs (Intel Xeon).", "HSE06 DFPT permittivity and Born charges with their ground state (48 atoms, 9 k-points, further k-points of its own for the field's response): 2.2 min on 16 vCPUs (Intel Xeon).", "Together these used 41 vCPU-minutes."]}}